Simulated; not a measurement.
{"material": "amorphous SiO₂/largely crystalline HfO₂ with an oxide layer of 75% Pb and 25% Sc", "family": "dipole layers between amorphous silica and largely crystalline hafnia", "design": {"dopant": "Sc", "codopant": "Pb", "share": 75}, "added_cations_1e14_per_cm2": {"Pb": 5.44, "Sc": 1.81}, "method": "Learned potentials made this structure. NEP89 quenched the two films, and PET-MAD relaxed them, and then, with every mass set to 25 u, melted the middle of the stack at 5000 K, held it at 3200 K for 4.5 ps, cooled it to 1400 K in 9 ps and then to 100 K, and relaxed it. r²SCAN at 500 eV (PAW, Γ point, dipole correction) then relaxed it for up to 12 steps, towards 0.12 eV/Å. Atoms tagged 0 stayed where the potentials put them, and those tagged 2 moved as one body. The undoped stacks' and crystalline oxides' values were calculated beforehand in the DFT code, with the same PAW files. A threshold shift is the vacuum step of a blank, which is the same stack with a layer of HfO₂, less this stack's.", "check_against_measurements": "This method missed its check: for six elements, differences between mean shifts were 0.32 V off, where 0.25 was allowed and predicting no change gives 0.44. That supports a large change's direction, and not its size. The other quantities are unchecked. No measured shift was compared for Pb. Measured with Sc alone, in other stacks: −0.05 V for a whole film of its oxide, with fixed charge taken out (Adachi et al., ECS Transactions 11(4), 157, 2007).", "limits": "There is no silicon channel, gate metal or fixed charge, and the layer was put at the interface by hand. The potentials have no explicit long-range electrostatics. PET-MAD's energies favour large dipoles more than r²SCAN's do, so it probably exaggerates differences between layers. The slab's free faces can set its gap. The melt's height is fixed by an assumed volume for each oxide, which the added thickness mostly repeats.", "note": "This is one small glass. Its step scatters from glass to glass by 0.6 to 1.2 V, depending on the layer, so only the mean of many is a prediction. A state's shares are as the DFT code divides it among the atoms, and another division would give other shares.", "zero_of_the_shifts": "The blank only adds HfO₂ to HfO₂, which should shift nothing, yet its vacuum step lies 0.26 ± 0.05 V from that of the stack with no layer, for an unknown cause. So the zero of these shifts is unsure by about that much, and those from the blank were mostly more negative than the measured ones.", "threshold_shift_of_all_cells_V": {"mean": -0.781, "standard_error": 0.069, "cells": 127, "mean_from_the_stack_with_no_layer": -0.507}, "r2SCAN": {"vacuum_step_hafnia_less_silica_eV": 0.536, "slab_gap_eV": 2.86, "highest_filled_state_shares": {"O": 0.94, "Si": 0.0, "Hf": 0.05, "Pb": 0.01, "Sc": 0.0}, "lowest_empty_state_shares": {"O": 0.39, "Si": 0.02, "Hf": 0.01, "Pb": 0.57, "Sc": 0.0}, "threshold_shift_V": -1.487, "largest_force_left_eV_per_angstrom": 1.275, "dopants": {"Pb": {"effective_coordination_number": 2.8, "oxygen_bond_angstrom": 2.257, "share_of_its_oxygens_on_Si": 0.67, "share_of_its_oxygens_on_Hf": 0.39}, "Sc": {"effective_coordination_number": 4.44, "oxygen_bond_angstrom": 2.041, "share_of_its_oxygens_on_Si": 0.22, "share_of_its_oxygens_on_Hf": 0.78}}, "Si_O_Si_bridges": 43, "oxygens_on_one_Si": 10, "O_O_bonds": 0}, "structure_from_the_learned_potentials": {"cell_angstrom": [10.5, 10.5, 29.0], "elements": "O O O O Si O O Si O O O Si O O Si O O Si O O O O O O O O O O Si O Si O Si O O Si O Si O O O O Si O Si O O Si O O Si Si Si O O Si O O O O O Si Si O Si Si O Si Si Si O O O O O O O O O O Hf Hf Hf Hf Hf O Hf O O Hf Hf O O O O O O O O Hf O O O Hf Hf O Hf O O Hf Hf O Hf O O Hf O O O O O O Hf O O Hf Hf Hf O O Hf Hf Hf O Hf O O O O O O O O O Pb O Pb O Sc O O O Pb O O O Pb Sc Pb Pb O", "tags": "01000010101100001000110010110110011101110110101010101000111111100011011021212121222121112212122222112212122111122221211112211211211122221111122111111111111111111", "positions_angstrom": [[1.927, 1.31, 7.464], [5.0, 10.074, 13.978], [3.949, 4.829, 5.693], [0.362, 1.265, 5.344], [1.901, 1.433, 5.832], [4.692, 8.739, 5.209], [6.508, 6.502, 11.972], [2.369, 4.428, 5.823], [0.502, 4.058, 11.664], [0.579, 6.617, 7.267], [10.468, 6.604, 11.92], [4.996, 5.93, 12.431], [9.398, 4.539, 7.044], [5.057, 4.369, 7.894], [8.849, 8.543, 5.889], [2.846, 0.21, 5.317], [0.975, 9.404, 11.784], [0.757, 1.27, 8.581], [10.086, 7.746, 5.168], [2.122, 8.178, 5.688], [0.0, 10.308, 13.961], [6.421, 5.266, 9.762], [7.41, 8.107, 5.256], [7.438, 3.297, 8.27], [5.408, 2.881, 10.114], [5.612, 6.641, 6.503], [4.823, 7.877, 9.286], [2.332, 8.078, 9.966], [5.364, 5.053, 6.463], [2.876, 2.942, 11.126], [4.46, 2.978, 11.485], [6.166, 9.104, 7.327], [8.04, 3.655, 6.792], [0.713, 1.553, 12.056], [0.089, 5.247, 9.385], [8.839, 8.423, 9.092], [9.86, 1.13, 7.776], [1.066, 0.144, 12.801], [4.017, 1.863, 14.953], [0.745, 2.513, 9.59], [2.357, 2.89, 5.27], [8.273, 9.845, 9.544], [7.43, 6.056, 10.711], [6.804, 4.389, 5.982], [1.265, 2.763, 11.115], [1.598, 4.3, 7.279], [4.174, 8.892, 11.677], [5.981, 8.136, 6.02], [4.746, 1.623, 12.368], [1.528, 5.65, 5.068], [4.06, 0.868, 13.705], [9.491, 1.085, 6.189], [6.077, 3.911, 9.044], [8.904, 10.156, 5.737], [3.611, 9.394, 7.515], [0.962, 7.053, 5.75], [4.928, 4.278, 12.325], [10.335, 8.218, 9.615], [7.949, 7.301, 9.852], [1.109, 10.459, 9.442], [3.927, 6.33, 11.25], [9.023, 10.121, 14.762], [3.799, 7.8, 10.574], [8.875, 8.168, 7.463], [4.966, 9.235, 8.406], [0.256, 5.11, 7.782], [4.764, 6.575, 13.859], [10.227, 5.34, 11.0], [3.306, 9.262, 5.916], [1.068, 9.031, 10.209], [5.332, 10.463, 9.36], [8.444, 2.309, 5.969], [2.569, 6.647, 23.87], [2.639, 8.034, 19.728], [2.565, 1.398, 23.872], [7.759, 0.277, 18.33], [6.067, 9.087, 23.928], [6.539, 3.102, 16.854], [4.314, 1.438, 21.918], [4.115, 3.088, 17.997], [9.568, 5.276, 22.398], [4.318, 2.691, 23.502], [0.818, 7.94, 23.5], [7.796, 4.343, 15.732], [7.816, 7.94, 23.5], [8.751, 6.074, 15.331], [0.825, 7.139, 19.652], [9.41, 2.771, 19.706], [7.816, 1.44, 21.917], [0.818, 2.69, 23.501], [0.928, 1.558, 19.802], [2.568, 9.088, 23.932], [4.179, 5.653, 18.296], [0.819, 4.161, 22.112], [0.813, 1.439, 21.916], [2.568, 3.839, 23.93], [9.566, 6.644, 23.87], [7.815, 6.69, 21.915], [2.613, 0.388, 20.244], [4.215, 6.941, 19.885], [6.066, 6.647, 23.87], [9.568, 3.836, 23.923], [8.05, 0.751, 14.175], [2.57, 0.026, 22.403], [9.64, 9.545, 18.397], [6.067, 1.398, 23.872], [6.067, 5.276, 22.399], [9.377, 3.498, 16.682], [0.479, 8.191, 18.002], [7.898, 6.823, 19.753], [4.292, 1.546, 19.776], [7.817, 9.413, 22.112], [6.067, 0.027, 22.402], [9.568, 9.084, 23.923], [6.068, 3.838, 23.927], [7.765, 1.574, 19.864], [4.315, 6.688, 21.913], [9.466, 8.121, 20.016], [6.004, 0.27, 20.283], [9.445, 10.313, 16.312], [2.593, 5.534, 20.341], [4.317, 4.161, 22.113], [4.317, 7.938, 23.5], [1.037, 3.029, 18.248], [2.685, 2.858, 20.136], [7.818, 2.691, 23.501], [6.191, 9.527, 18.305], [5.926, 4.52, 18.29], [4.317, 9.411, 22.113], [9.618, 0.277, 20.255], [9.81, 4.31, 18.509], [2.585, 4.304, 18.76], [9.569, 0.026, 22.4], [0.821, 9.412, 22.114], [2.568, 5.276, 22.4], [7.817, 4.163, 22.111], [6.363, 5.679, 16.479], [6.081, 5.544, 20.196], [5.931, 8.042, 19.606], [9.598, 5.585, 20.232], [4.733, 0.46, 18.001], [9.568, 1.394, 23.873], [0.816, 6.687, 21.916], [0.6, 0.486, 18.171], [0.434, 1.704, 16.306], [0.946, 5.543, 18.321], [7.134, 0.681, 8.315], [2.534, 0.349, 13.426], [4.991, 1.928, 16.633], [7.941, 8.118, 17.945], [5.777, 8.674, 16.502], [8.47, 8.6, 14.554], [4.023, 8.26, 15.116], [8.608, 5.009, 11.076], [7.561, 3.676, 13.957], [6.173, 2.804, 19.579], [8.05, 2.222, 12.574], [7.39, 7.409, 16.112], [10.333, 7.14, 14.148], [6.162, 9.559, 12.016], [7.94, 5.217, 18.38]]}, "structure_after_r2SCAN": {"cell_angstrom": [10.5, 10.5, 29.0], "elements": "O O O O Si O O Si O O O Si O O Si O O Si O O O O O O O O O O Si O Si O Si O O Si O Si O O O O Si O Si O O Si O O Si Si Si O O Si O O O O O Si Si O Si Si O Si Si Si O O O O O O O O O O Hf Hf Hf Hf Hf O Hf O O Hf Hf O O O O O O O O Hf O O O Hf Hf O Hf O O Hf Hf O Hf O O Hf O O O O O O Hf O O Hf Hf Hf O O Hf Hf Hf O Hf O O O O O O O O O Pb O Pb O Sc O O O Pb O O O Pb Sc Pb Pb O", "tags": "01000010101100001000110010110110011101110110101010101000111111100011011021212121222121112212122222112212122111122221211112211211211122221111122111111111111111111", "positions_angstrom": [[1.927, 1.31, 7.464], [5.182, 10.035, 13.878], [3.949, 4.829, 5.693], [0.362, 1.265, 5.344], [1.901, 1.433, 5.832], [4.692, 8.739, 5.209], [6.497, 6.551, 11.956], [2.369, 4.428, 5.823], [0.612, 4.092, 11.599], [0.579, 6.617, 7.267], [10.826, 6.682, 11.787], [5.003, 5.936, 12.434], [9.398, 4.539, 7.044], [5.057, 4.369, 7.894], [8.849, 8.543, 5.889], [2.846, 0.21, 5.317], [1.182, 9.431, 11.768], [0.757, 1.27, 8.581], [10.086, 7.746, 5.168], [2.122, 8.178, 5.688], [-0.131, 10.803, 13.517], [6.544, 5.294, 9.729], [7.41, 8.107, 5.256], [7.438, 3.297, 8.27], [5.541, 2.892, 10.121], [5.612, 6.641, 6.503], [4.828, 7.859, 9.254], [2.327, 8.033, 9.876], [5.364, 5.053, 6.463], [3.044, 3.189, 10.894], [4.556, 3.016, 11.453], [6.166, 9.104, 7.327], [8.04, 3.655, 6.792], [1.192, 1.605, 11.854], [0.095, 5.255, 9.364], [8.827, 8.493, 9.084], [9.86, 1.13, 7.776], [1.292, 0.245, 12.686], [4.429, 1.825, 14.929], [0.805, 2.575, 9.499], [2.357, 2.89, 5.27], [8.294, 9.943, 9.475], [7.474, 6.139, 10.721], [6.804, 4.389, 5.982], [1.456, 2.902, 10.959], [1.598, 4.3, 7.279], [4.141, 8.894, 11.599], [5.981, 8.136, 6.02], [4.684, 1.622, 12.295], [1.528, 5.65, 5.068], [4.224, 0.826, 13.7], [9.491, 1.085, 6.189], [6.112, 3.951, 9.042], [8.904, 10.156, 5.737], [3.611, 9.394, 7.515], [0.962, 7.053, 5.75], [5.038, 4.283, 12.337], [10.302, 8.268, 9.657], [7.887, 7.43, 9.864], [1.103, 10.453, 9.426], [3.95, 6.307, 11.22], [9.352, 10.103, 14.719], [3.786, 7.767, 10.531], [8.875, 8.168, 7.463], [4.966, 9.235, 8.406], [0.256, 5.11, 7.782], [4.709, 6.561, 13.852], [10.347, 5.402, 10.994], [3.306, 9.262, 5.916], [1.102, 9.018, 10.192], [5.329, 10.456, 9.36], [8.444, 2.309, 5.969], [3.649, 6.559, 23.452], [3.727, 7.927, 19.24], [3.645, 1.309, 23.454], [8.813, 0.171, 17.96], [7.147, 8.999, 23.51], [7.577, 2.967, 16.462], [5.394, 1.349, 21.5], [5.215, 2.956, 17.608], [10.648, 5.188, 21.98], [5.397, 2.602, 23.084], [1.898, 7.851, 23.082], [8.82, 4.237, 15.376], [8.896, 7.852, 23.082], [9.652, 6.028, 14.968], [1.909, 7.023, 19.234], [10.479, 2.671, 19.26], [8.896, 1.352, 21.499], [1.897, 2.601, 23.083], [2.0, 1.438, 19.379], [3.648, 8.999, 23.514], [5.233, 5.541, 17.879], [1.899, 4.073, 21.694], [1.893, 1.35, 21.498], [3.648, 3.75, 23.512], [10.646, 6.556, 23.452], [8.894, 6.601, 21.497], [3.69, 0.296, 19.806], [5.286, 6.828, 19.469], [7.145, 6.558, 23.452], [10.647, 3.747, 23.505], [8.066, 0.616, 14.626], [3.65, -0.062, 21.985], [10.684, 9.42, 18.017], [7.147, 1.309, 23.454], [7.147, 5.188, 21.981], [10.436, 3.439, 16.271], [1.525, 8.061, 17.581], [8.953, 6.717, 19.346], [5.356, 1.477, 19.358], [8.897, 9.324, 21.694], [7.147, -0.062, 21.984], [10.648, 8.996, 23.505], [7.148, 3.75, 23.509], [8.849, 1.487, 19.461], [5.395, 6.599, 21.495], [10.531, 8.009, 19.613], [7.06, 0.167, 19.87], [10.383, 10.043, 15.984], [3.658, 5.439, 19.916], [5.397, 4.072, 21.695], [5.397, 7.85, 23.082], [2.108, 2.913, 17.813], [3.741, 2.773, 19.72], [8.898, 2.602, 23.083], [7.231, 9.437, 18.031], [6.958, 4.379, 17.894], [5.397, 9.322, 21.695], [10.701, 0.183, 19.844], [10.874, 4.227, 18.096], [3.659, 4.193, 18.332], [10.649, -0.063, 21.982], [1.901, 9.324, 21.696], [3.648, 5.187, 21.982], [8.897, 4.074, 21.693], [7.293, 5.499, 16.063], [7.153, 5.427, 19.768], [7.005, 7.94, 19.326], [10.669, 5.481, 19.801], [5.81, 0.383, 17.601], [10.647, 1.305, 23.455], [1.896, 6.598, 21.498], [1.648, 0.361, 17.743], [1.477, 1.647, 15.92], [2.027, 5.433, 17.896], [7.079, 0.726, 8.285], [2.645, 0.296, 13.603], [6.049, 1.751, 16.167], [8.917, 8.022, 17.586], [6.59, 8.47, 16.326], [8.992, 8.574, 14.286], [4.539, 8.208, 15.394], [8.722, 5.23, 11.154], [8.561, 3.464, 13.636], [7.257, 2.7, 19.196], [8.404, 1.675, 12.657], [8.198, 7.266, 15.815], [11.066, 7.309, 13.903], [6.182, 9.419, 11.897], [8.996, 5.132, 17.917]]}, "run_times": ["melt and quench of 2 cells with the learned potential PET-MAD, 64 runs (161 atoms): 2,574 to 8,389 s each on 4 vCPUs (AMD EPYC, Intel Xeon).", "r²SCAN relaxation, 128 runs (161 atoms): 114 to 1,259 s each on 16 vCPUs (AMD EPYC, Intel Xeon).", "HSE06 single point, 4 runs (161 atoms): 429 to 962 s each on 16 vCPUs (AMD EPYC, Intel Xeon)."]}